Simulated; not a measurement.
{"formula": "La3IrAg", "space_group": "P-1", "property": "Bader charges", "method": {"name": "r²SCAN, with Bader's analysis of the density", "program": "our DFT code", "known_error": "In our tests on over 100 crystals, our DFT code's and VASP's mean charges of an element differed by 0.01 e in the median, and by about 0.3 e at most, in perchlorates, where our DFT code's match a calculation with all the electrons."}, "notes": ["Sites are numbered by element in the order of the structure's list, and are given only where an element's atoms differ by 0.05 e or more.", "A Bader charge is not an oxidation state: in a salt it's usually smaller, and in an alloy it also counts how the atoms share the space.", "Our own script averages the atoms' charges, and gives any maximum of the density on a bond between two like atoms of a non-metal or metalloid to those atoms.", "Electrons between the atoms, as in an electride, count as an atom's unless the density has a maximum there.", "The values leave out spin–orbit coupling."], "values": {"mean_charges_e": {"La": 1.12, "Ir": -2.0, "Ag": -1.37}, "charges_of_unlike_sites_e": {"La1": 1.12, "La2": 1.21, "La3": 1.04}, "mean_basin_volumes_Å3": {"La": 27.2, "Ir": 31.2, "Ag": 35.0}}, "structure": {"cell": {"a": 5.908, "b": 7.013, "c": 8.508, "alpha": 100.47, "beta": 102.77, "gamma": 115.05}, "sites": [["La", "2i", 0.0609, 0.2021, 0.323], ["La", "2i", 0.2984, 0.8438, 0.128], ["La", "2i", 0.3407, 0.4607, 0.7678], ["Ir", "2i", 0.2427, 0.1651, 0.9714], ["Ag", "2i", 0.364, 0.7642, 0.4892]], "relaxed_in": "r²SCAN", "starting_structure": "a calculated one from the Alexandria database"}, "ground_state": {"method": "r²SCAN", "program": "our DFT code", "energy_above_hull_meV_per_atom": 38, "magnetic_order": "none"}, "notes_on_the_results": {"notes": ["The remaining notes are on the crystal's structure and ground state.", "Another structure of this formula, one from Alexandria in space group Pnma, lies 33 meV per atom below the crystal."]}, "run_times": {"this_property": ["Our DFT code, r²SCAN single point with Bader charges (10 atoms, 350 k-points): 54 s on 16 vCPUs (Intel Xeon)."]}}